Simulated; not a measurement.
{"formula": "Nb2InC", "space_group": "P6_3/mmc", "property": "plasma frequency and Fermi velocity", "method": {"name": "r²SCAN", "program": "The DFT code and BoltzTraP2 26.3.1", "known_error": "In our tests on 28 metals, its plasma frequencies missed the measured ones by 13% in the median and were mostly too high, most of all in the magnets Fe and FeSn, at 1.7 and 2.6 times the measured."}, "notes": ["BoltzTraP2 interpolated the bands from 340 irreducible k-points. The sums over the Fermi surface are at 300 K, without spin–orbit coupling. The plasma frequency is Drude's, unscreened. All electrons are taken to have one mean free path λ, which isn't calculated. Correlations that make electrons heavier are left out."], "structure": {"cell": {"a": 3.179, "c": 14.453}, "sites": [["Nb", "4f", "1/3", "2/3", 0.5826], ["In", "2c", "1/3", "2/3", 0.25], ["C", "2a", 0, 0, 0]], "relaxed_in": "r²SCAN", "starting_structure": "a calculated one from the Materials Project"}, "values": {"plasma_frequency_eV": 4.19, "rms_fermi_velocity_1e5_m_per_s": 4.99, "resistivity_times_mean_free_path_1e-16_ohm_m2": 15.0, "lowest_plasma_frequency_eV": 3.04, "highest_plasma_frequency_eV": 4.66, "resistivity_times_mean_free_path_along_best_axis_1e-16_ohm_m2": 12.7, "resistivity_times_mean_free_path_along_worst_axis_1e-16_ohm_m2": 23.7}, "ground_state": {"method": "r²SCAN", "program": "dft", "energy_above_hull_meV_per_atom": 0, "magnetic_order": "none"}, "notes_on_the_results": {"notes": ["The plasma frequency is 4.66 eV in the ab plane and 3.04 along c, with a root mean square of 4.19.", "The resistivity times λ is 12.7 × 10⁻¹⁶ Ω m² in the ab plane and 23.7 along c, with a harmonic mean of 15.0."]}, "run_times": {"this_property": ["r²SCAN single point with band energies, 2 runs (8 atoms, 432 k-points): 8 s (bands at 81 k-points) and 11 s (bands at 144 k-points) on 4 vCPUs (AMD EPYC).", "r²SCAN single point with band energies, 3 runs (8 atoms, 432 k-points): from 7 s to 8 s (both of those: bands at 320 k-points) on 16 vCPUs, summing to 23 s.", "BoltzTraP2, band interpolation and Boltzmann transport, 3 runs (8 atoms, 5 bands): from 6 s (340 irreducible k-points) to 12 s (81 irreducible k-points) on 4 vCPUs (Intel Xeon), summing to 27 s.", "Together these used 9.2 vCPU-minutes."]}}